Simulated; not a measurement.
{"formula": "Ac(OH)S", "space_group": "P3m1", "property": "electric field gradients and quadrupole couplings", "method": {"name": "r²SCAN", "program": "dft", "known_error": "In our tests on 74 crystals, 83 quadrupole couplings of various elements lay typically 10% from the measured ones, and within 25% four times in five, though small ones can be far off."}, "notes": ["The gradients are for atoms at rest. Vzz is the tensor's principal value of largest size. A coupling is the size of eQVzz/h, for the isotope's tabulated quadrupole moment Q (Stone, IAEA, INDC(NDS)-0833, 2021).", "We haven't compared a gradient at Ac with measurement, so the known error doesn't cover it.", "Our tests had no ²H. Where water or a CH₃, NH₃ or NH₄ group turns, a measured coupling is an average, and can be far smaller.", "The values leave out spin–orbit coupling.", "The remaining notes are on the crystal's structure and ground state.", "The gap in r²SCAN is typically 20 to 30% too narrow, by our tests."], "values": {"sites": {"Ac": {"Vzz_1e21_V_per_m2": 46.4, "asymmetry": 0.0}, "O": {"Vzz_1e21_V_per_m2": 12.0, "asymmetry": 0.0, "Vzz_axis": "along c (towards a neighbouring H)", "isotope": "17O", "quadrupole_coupling_size_MHz": 7.43, "highest_NQR_line_MHz": 2.23}, "H": {"Vzz_1e21_V_per_m2": 3.95, "asymmetry": 0.0, "isotope": "2H", "quadrupole_coupling_size_MHz": 0.273, "highest_NQR_line_MHz": 0.205}, "S": {"Vzz_1e21_V_per_m2": -0.98, "asymmetry": 0.0, "isotope": "33S", "quadrupole_coupling_size_MHz": 1.64, "highest_NQR_line_MHz": 0.822}}}, "structure": {"cell": {"a": 4.331, "c": 4.327}, "sites": [["Ac", "1a", 0, 0, 0], ["O", "1b", "1/3", "2/3", 0.0776], ["H", "1b", "1/3", "2/3", 0.3026], ["S", "1c", "2/3", "1/3", 0.5424]], "relaxed_in": "r²SCAN", "starting_structure": "a calculated one from the Alexandria database"}, "ground_state": {"method": "r²SCAN", "program": "dft", "energy_above_hull_meV_per_atom": 0, "magnetic_order": "none"}, "notes_on_the_results": {"notes": ["By Löwdin's projections, O's p orbital along the axis of Vzz holds 1.46 electrons, and the two across it 1.73 each on average. These counts move charge from anions to cations, so they compare only between sites with like neighbours, and to about 0.03 electron. In our tests such counts followed large changes of a gradient, but not always those of about 10%."]}, "run_times": {"this_property": ["r²SCAN single point with electric field gradients (4 atoms, 675 k-points): 15 s on 4 vCPUs (Intel Xeon).", "r²SCAN single point (4 atoms, 675 k-points): 11 s on 4 vCPUs (Intel Xeon).", "Together these used 1.7 vCPU-minutes."]}}